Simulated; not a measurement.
{"formula": "Gd3Mg3CuGa2", "space_group": "P-62m", "property": "orbital make-up of the electronic states", "method": {"name": "r²SCAN, with Löwdin's projections of the states", "program": "our DFT code", "known_error": "In our tests on 61 crystals, our DFT code and VASP agreed within 0.05 eV on a centre and 1 point on a share nine times in ten, but another choice of orbitals often changes a share by 10 to 60% of itself, and typically moves a centre by 0.1 eV, or by 0.3 for an early metal's d and 0.7 for a metal's p."}, "notes": ["Our DFT code projects the states on free atoms' orbitals, made orthogonal by Löwdin's method, and our own script averages over energy, so counts and shares are approximate.", "A shell's centre is the mean energy of the middle 80% of its filled states, over all its element's atoms, and its marks are the means around their 10% and 90% points. Its count includes its share of the bonds, so a formally empty shell has one too.", "r²SCAN puts Gd's filled 4f states about 3 eV too high, and its empty ones too low.", "Energies are from the Fermi level, and states are counted down to −12 eV, or −17 for Gd 5d, Ga 4s and Ga 4p. A shell may have gaps between its marks, so its centre is a mean and needn't be a level. Weight in a distant band can pull a mark far out, and the centre too.", "Densities of states are of both spins, and are converged to about 5%, except beside narrow peaks and in dips. Those at the Fermi level are averaged over about 0.1 eV, so beside a steep edge they take in its tail.", "The rest of the states lies in shells that aren't named, such as most elements' outer s, or in no orbital, as between the atoms. Most metals' empty p shells aren't projected on, so their neighbours' counts and shares take in part of that weight.", "The d shell of Gd is wide enough to take in part of the neighbours' states, so its weight in the filled states and at the Fermi level can be too high.", "These states are calculated without spin–orbit coupling, which would split Gd 4f.", "The remaining notes are on the crystal's structure and ground state.", "r²SCAN can choose the wrong magnetic order in a metal."], "values": {"filled_shells": {"Gd 5d": {"electrons_per_atom": 2.3, "centre_eV": -1.51, "lower_mark_eV": -4.9, "upper_mark_eV": -0.3}, "Gd 4f": {"electrons_per_atom": 7.0, "centre_eV": -5.3, "lower_mark_eV": -5.4, "upper_mark_eV": -5.2}, "Cu 3d": {"electrons_per_atom": 9.8, "centre_eV": -3.0, "lower_mark_eV": -3.3, "upper_mark_eV": -2.6}, "Ga 4s": {"electrons_per_atom": 1.3, "centre_eV": -6.04, "lower_mark_eV": -7.1, "upper_mark_eV": -3.4}, "Ga 4p": {"electrons_per_atom": 2.8, "centre_eV": -1.44, "lower_mark_eV": -3.5, "upper_mark_eV": -0.3}}, "states_at_the_fermi_level_per_eV_per_atom": 0.4, "mean_states_per_eV_per_atom_in_ranges_from_the_fermi_level": {"−1.5 to 0 eV": 0.71, "−0.3 to 0 eV": 0.62, "0 to 0.3 eV": 0.41, "0 to 1.5 eV": 0.51}, "shares_at_the_fermi_level_percent": {"Gd 5d": 53, "Ga 4p": 23, "Gd 4f": 2, "Cu 3d": 1, "Ga 4s": 1, "the rest": 21}, "states_at_the_fermi_level_per_eV_per_atom_of_its_element": {"Gd 5d": 0.64, "Gd 4f": 0.023, "Cu 3d": 0.034, "Ga 4s": 0.01, "Ga 4p": 0.41}}, "structure": {"cell": {"a": 7.319, "c": 4.372}, "sites": [["Gd", "3f", 0.4144, 0, 0], ["Mg", "3g", 0.7602, 0, 0.5], ["Cu", "1a", 0, 0, 0], ["Ga", "2d", "1/3", "2/3", 0.5]], "relaxed_in": "r²SCAN", "starting_structure": "a calculated one from the Open Quantum Materials Database"}, "ground_state": {"method": "r²SCAN", "program": "our DFT code", "energy_above_hull_meV_per_atom": 0, "magnetic_order": "antiferromagnetic"}, "notes_on_the_results": {"notes": ["Within 1.5 eV of the Fermi level the density of states, per eV and atom and averaged over about 0.1 eV, is highest (1.15) at −0.45 eV. It stays above half of that from −0.88 to −0.12 eV. Within 1.5 eV of the Fermi level it is lowest (0.33) at +0.50 eV."]}, "run_times": {"this_property": ["Our DFT code, r²SCAN single point with density of states (18 atoms, 7×7×7 k-mesh, 12×12×12 k-mesh for the density of states, spin-polarised): 17 min on 16 vCPUs (Intel Xeon)."]}}